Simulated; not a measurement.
{"material": "amorphous Sb₁₉As₁₂Te₃₈Se₃₁", "nominal_atomic_percent": {"As": 12.0, "Sb": 19.0, "Se": 31.0, "Te": 38.0}, "how_its_cells_were_made": "A learned potential (a NEP) cooled 6 melts of about 100 atoms (starting temperature 1200 K) at 0.7 K/ps, under 0.3 GPa, and another, PET-MAD, annealed them. VASP, in r²SCAN+rVV10 without spin, then relaxed each glass's atoms and volume at 0 K. The melts were cooled under a load, which was chosen to bring six trial glasses near their measured densities. So fast a quench leaves more disorder than a real glass has, and the composition may really crystallise or unmix.", "cell": "Number 6 of 6. One cell's values scatter about the glass's.", "atoms_in_the_cell": {"As": 12, "Sb": 20, "Se": 32, "Te": 39}, "structure": {"method": "A learned potential's quench, last relaxed in r²SCAN+rVV10 by our DFT code.", "cubic_cell_side_angstrom": 14.992, "positions_angstrom": {"As": [[1.15, 13.04, 4.62], [4.48, 10.69, 3.7], [4.92, 7.28, 11.08], [8.66, 8.31, 6.64], [11.47, 5.43, 12.34], [12.08, 0.8, 8.39], [0.11, 4.11, 0.57], [6.31, 7.45, 2.63], [7.43, 6.76, 14.04], [0.08, 1.03, 10.97], [1.56, 6.45, 6.3], [14.66, 11.81, 8.38]], "Sb": [[12.88, 1.77, 13.67], [11.23, 11.64, 9.87], [3.12, 13.56, 11.47], [7.23, 12.61, 11.16], [5.96, 10.93, 7.07], [10.12, 8.45, 1.68], [5.11, 4.54, 5.62], [13.52, 13.78, 5.03], [7.75, 0.02, 14.27], [9.82, 1.74, 5.77], [6.47, 0.04, 7.51], [13.34, 5.31, 4.73], [9.23, 11.24, 14.45], [10.63, 7.79, 9.84], [14.86, 7.77, 0.63], [13.17, 12.54, 1.34], [7.32, 2.79, 2.06], [1.92, 11.05, 0.41], [9.16, 13.71, 2.98], [12.65, 8.51, 6.89]], "Se": [[7.58, 0.55, 5.15], [10.21, 9.78, 11.45], [9.61, 7.91, 14.17], [0.3, 2.41, 12.93], [12.86, 6.75, 10.9], [6.77, 8.31, 12.26], [0.44, 7.54, 8.06], [11.87, 12.22, 3.58], [5.39, 12.47, 4.95], [5.54, 14.51, 10.69], [9.42, 5.85, 11.09], [11.25, 4.76, 3.24], [10.02, 13.61, 0.47], [6.66, 12.57, 13.84], [0.22, 5.53, 2.5], [12.7, 3.69, 0.42], [13.86, 11.06, 6.26], [13.47, 10.32, 9.91], [10.8, 14.52, 6.81], [8.23, 6.11, 2.12], [4.37, 5.82, 12.88], [13.37, 7.89, 4.44], [7.2, 9.51, 5.22], [3.81, 12.19, 2.05], [0.07, 11.07, 2.31], [13.25, 13.91, 9.24], [10.43, 9.91, 6.48], [8.45, 10.4, 1.92], [5.84, 8.03, 0.34], [2.34, 1.18, 10.23], [0.34, 5.88, 13.92], [13.58, 1.96, 6.85]], "Te": [[5.37, 1.73, 13.47], [2.04, 10.12, 8.36], [4.48, 5.53, 2.99], [0.79, 14.28, 14.75], [11.16, 13.04, 12.36], [3.14, 3.85, 11.65], [10.53, 1.19, 3.0], [3.35, 12.68, 8.23], [2.04, 3.06, 4.85], [1.64, 0.02, 2.89], [3.95, 7.65, 6.35], [7.45, 3.31, 12.39], [11.98, 10.24, 0.04], [11.38, 5.71, 6.99], [7.96, 4.41, 6.21], [9.07, 2.88, 14.78], [5.41, 3.19, 9.96], [14.8, 9.72, 13.31], [13.9, 0.7, 2.85], [4.89, 3.48, 0.78], [2.5, 8.44, 1.37], [1.53, 14.34, 6.94], [14.94, 13.56, 12.2], [11.61, 2.94, 11.41], [7.59, 8.69, 8.99], [8.04, 12.67, 7.88], [6.61, 14.97, 1.91], [2.03, 9.26, 11.59], [2.14, 4.12, 7.61], [3.54, 14.32, 14.28], [14.55, 3.73, 8.64], [1.58, 5.73, 10.14], [2.31, 9.75, 5.38], [4.07, 10.91, 12.46], [6.19, 5.86, 9.15], [4.51, 1.83, 5.04], [9.69, 6.25, 4.69], [8.04, 2.09, 8.6], [9.23, 14.71, 11.29]]}}, "density": {"method": "The volume that VASP's r²SCAN+rVV10 gave after the learned potential's quench.", "known_error": "It was about 4% under the measured density in 32 chalcogenide glasses and films.", "g_per_cm3": 5.34}, "thermal_conductivity": {"method": "Calculated by the harmonic theory of Allen and Feldman, in r²SCAN+rVV10 without spin, by our plane-wave PAW DFT code. That relaxed the cell's atoms again at its volume, to 0.003 eV/Å, and found its force constants by perturbation theory, at 300 eV and Γ. They were interpolated to 4×4×4 wavevectors. The long-ranged forces of the Born charges are left out in this cell, where the filled and empty levels at that k-point, which may be a defect's, lie within 0.5 eV, and the levels there are smeared by 0.05 eV. A mode's diffusivity sums its couplings to the others by the heat flux, and we gave that sum's delta function a Gaussian's standard deviation of 0.29 meV, which is four spacings of the lower half of the modes. The modes have Bose–Einstein statistics, and the structure is frozen at every temperature. Anharmonicity, the long free paths of sound waves, any electrons' heat and a film's interfaces are left out.", "known_error": "It usually reads low, and it failed its check on changes. For about 35 chalcogenide glasses and films at room temperature, it gave a median of about 0.75 of the measured value, and 0.6 to 1.15 for eight in ten. Most bulk selenides read about 0.7, as did Ge₂Sb₂Te₅, the best-measured film, while one laboratory's films and two Te-rich glasses mostly read high. It followed the changes among bulk Ge–Ga–Se glasses, but among like tellurides it did worse than assuming none. Other temperatures are unchecked, and many such glasses soften or crystallise below 600 K.", "cautions": ["Some of these results are doubtful; see the notes after them."], "at_300_k_w_per_m_k": 0.141, "along_x_y_and_z_at_300_k_w_per_m_k": [0.138, 0.146, 0.14], "by_temperature_w_per_m_k": {"100 K": 0.133, "150 K": 0.138, "200 K": 0.14, "250 K": 0.141, "300 K": 0.141, "400 K": 0.142, "500 K": 0.142, "600 K": 0.142}, "notes_on_the_results": {"cautions": ["In this cell, some interpolated modes away from Γ are imaginary, and are left out.", "It had an imaginary mode of 0.6 cm⁻¹ at Γ, and was pushed along that and relaxed again.", "It had an imaginary mode of 8.2 cm⁻¹ at Γ, and was pushed along that and relaxed again."]}}, "run_times": ["r²SCAN+rVV10 relaxation, perturbation theory and Allen–Feldman sums in our DFT code (103 atoms): 12,643 s on 16 vCPUs (AMD EPYC)."]}